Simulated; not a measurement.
{"formula": "Rb4Ce3CrS8", "space_group": "R-3m", "property": "band gap", "method": {"name": "HSE06, without phonons or spin–orbit coupling", "program": "dft", "known_error": "In our tests on 44 magnetic insulators of 3d metals, HSE06 missed the measured gap, mostly an edge of absorption, by 0.7 eV on average, and was usually too wide."}, "notes": ["Whether the gap is direct is left open, since the calculated cell is nearly 4 copies of a smaller one, whose bands it folds together.", "HSE06 can open a false gap in a magnetic chalcogenide, pnictide or intermetallic compound of V, Cr, Fe, Co or Ni that is really a metal, or make a real gap far too wide: in one of our tests three times the measured one.", "The remaining notes are on the crystal's structure and ground state.", "r²SCAN leaves the 4f electron of trivalent Ce at the Fermi level, which can make an insulator a metal. A partly filled 4f shell has several states in r²SCAN, and a calculation can end in one that is up to 0.1 eV per atom above the lowest.", "Without a U, r²SCAN+rVV10 can turn an insulating sulfide or selenide with moments into a metal, as r²SCAN did GaV₄S₈ in our tests, though most such metals had no gap in HSE06 either.", "r²SCAN+rVV10 can give a metal moments that are too large, or that the real one lacks, and can choose the wrong order."], "caution": "The crystal's structure or ground state is in some doubt; see the notes after the results.", "values": {"band_gap_eV": 1.67, "gap_type": null, "least_direct_gap_eV": null}, "structure": {"cell": {"a": 8.193, "c": 22.782}, "sites": [["Rb", "3a", 0, 0, 0], ["Rb", "9e", 0.5, 0, 0], ["Ce", "9d", 0.5, 0, 0.5], ["Cr", "3b", 0, 0, 0.5], ["S", "6c", 0, 0, 0.2344], ["S", "18h", 0.1536, 0.8464, 0.5628]], "relaxed_in": "r²SCAN+rVV10", "starting_structure": "a calculated one from the Alexandria database"}, "ground_state": {"method": "r²SCAN+rVV10", "program": "dft", "energy_above_hull_meV_per_atom": 74, "band_gap_eV": 0.0, "magnetic_order": "ferromagnetic", "kind_of_order_is_decided_in_this_method": false}, "notes_on_the_results": {"notes": ["The structure was relaxed as a metal's, since r²SCAN+rVV10 leaves it no gap.", "The remaining notes are on the crystal's structure and ground state.", "The crystal's relaxation began in space group C2/m with 16 atoms in the primitive cell, and ended within 0.03 Å of the higher symmetry of space group R-3m.", "The magnetic order is undecided, since the lowest states are too close to rank with confidence.", "The ground state's Fermi level lies about 0.4 eV below a gap of about 0.4 eV, with 2 holes between them for every 16 atoms."]}, "run_times": {"this_property": ["HSE06 single point with band energies (16 atoms, 36 k-points, bands at 3 k-points, spin-polarised): 13 min on 32 vCPUs (Intel Xeon)."]}}